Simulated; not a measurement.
{"formula": "AgCuGa2Te2Se2", "space_group": "C2", "property": "electric field gradients and quadrupole couplings", "method": {"name": "r²SCAN+rVV10", "program": "dft", "known_error": "In our tests on 74 crystals, 83 quadrupole couplings of various elements lay typically 10% from the measured ones, and within 25% four times in five, though small ones can be far off."}, "notes": ["The gradients are for atoms at rest. Vzz is the tensor's principal value of largest size. A coupling is the size of eQVzz/h, for the isotope's tabulated quadrupole moment Q (Stone, IAEA, INDC(NDS)-0833, 2021). A site's number counts its element's sites in the structure's order.", "Spin–orbit coupling is left out, which can move the gradients at and beside Te. In our tests it moved some heavy elements' by next to nothing, and Bi's in Bi₂Se₃ by over half.", "The remaining notes are on the crystal's structure and ground state.", "r²SCAN+rVV10 puts Cu's and Ag's filled d levels too high, so such a compound's gap is typically 0.6 to 1.1 eV too narrow, and can close.", "With spin–orbit coupling a gap in r²SCAN+rVV10 is usually too narrow, so it needn't be nearer the real one than the gap without."], "caution": "Some of these results are doubtful; see the notes after them.", "values": {"sites": {"Ag": {"Vzz_1e21_V_per_m2": -1.85, "asymmetry": 0.46}, "Cu": {"Vzz_1e21_V_per_m2": 1.43, "asymmetry": 0.58, "Vzz_axis": "along b", "isotope": "63Cu", "quadrupole_coupling_size_MHz": 7.63, "highest_NQR_line_MHz": 4.02}, "Ga1": {"Vzz_1e21_V_per_m2": 1.25, "asymmetry": 0.8, "isotope": "69Ga", "quadrupole_coupling_size_MHz": 5.17, "highest_NQR_line_MHz": 2.85}, "Ga2": {"Vzz_1e21_V_per_m2": -1.69, "asymmetry": 0.45, "isotope": "69Ga", "quadrupole_coupling_size_MHz": 6.98, "highest_NQR_line_MHz": 3.6}, "Te": {"Vzz_1e21_V_per_m2": -27.6, "asymmetry": 0.88}, "Se": {"Vzz_1e21_V_per_m2": -18.8, "asymmetry": 0.64}}}, "structure": {"cell": {"a": 8.38, "b": 11.56, "c": 5.911, "beta": 134.21}, "sites": [["Ag", "2a", 0, 0, 0], ["Cu", "2b", 0, 0.7792, 0.5], ["Ga", "2a", 0, 0.5096, 0], ["Ga", "2b", 0, 0.2717, 0.5], ["Te", "4c", 0.2378, 0.6477, 0.9853], ["Se", "4c", 0.2315, 0.3855, 0.466]], "relaxed_in": "r²SCAN+rVV10", "starting_structure": "a calculated one from the Materials Project"}, "ground_state": {"method": "r²SCAN+rVV10", "program": "dft", "energy_above_hull_meV_per_atom": 34, "magnetic_order": "none"}, "notes_on_the_results": {"notes": ["By Löwdin's projections, Cu's d orbitals hold 9.84 electrons, and dxy + dx²−y² − (dxz + dyz)/2 − dz² is 0.00, with z along the axis of Vzz. These counts move charge from anions to cations, so they compare only between sites with like neighbours, and to about 0.03 electron. A positive imbalance makes Vzz more positive, but uneven p orbitals, which aren't counted, often outweigh it.", "Where the asymmetry is near 1, Vzz's sign and axis say little."]}, "run_times": {"this_property": ["r²SCAN+rVV10 single point with electric field gradients (8 atoms, 200 k-points): 40 s on 4 vCPUs (AMD EPYC).", "r²SCAN+rVV10 single point (8 atoms, 200 k-points): 59 s on 4 vCPUs (AMD EPYC).", "Together these used 6.6 vCPU-minutes."]}}